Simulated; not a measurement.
{"formula": "WPd5Cu4", "space_group": "P4/mmm", "property": "orbital make-up of the electronic states", "method": {"name": "r²SCAN, with Löwdin's projections of the states", "program": "our DFT code", "known_error": "In our tests on 61 crystals, our DFT code and VASP agreed within 0.05 eV on a centre and 1 point on a share nine times in ten, but another choice of orbitals often changes a share by 10 to 60% of itself, and typically moves a centre by 0.1 eV, or by 0.3 for an early metal's d and 0.7 for a metal's p."}, "notes": ["Our DFT code projects the states on free atoms' orbitals, made orthogonal by Löwdin's method, and our own script averages over energy, so counts and shares are approximate.", "A shell's centre is the mean energy of the middle 80% of its filled states, over all its element's atoms, and its marks are the means around their 10% and 90% points. Its count includes its share of the bonds, so a formally empty shell has one too.", "Energies are from the Fermi level, and states are counted down to −12 eV, or −17 for W 5d. A shell may have gaps between its marks, so its centre is a mean and needn't be a level. Weight in a distant band can pull a mark far out, and the centre too.", "Densities of states are of both spins, and are converged to about 5%, except beside narrow peaks and in dips. Those at the Fermi level are averaged over about 0.1 eV, so beside a steep edge they take in its tail.", "The rest of the states lies in shells that aren't named, such as most elements' outer s, or in no orbital, as between the atoms. Most metals' empty p shells aren't projected on, so their neighbours' counts and shares take in part of that weight.", "These states are calculated without spin–orbit coupling, which would split W 5d."], "structure": {"cell": {"a": 2.792, "c": 17.45}, "sites": [["W", "1a", 0, 0, 0], ["Pd", "1d", 0.5, 0.5, 0.5], ["Pd", "2h", 0.5, 0.5, 0.109], ["Pd", "2h", 0.5, 0.5, 0.306], ["Cu", "2g", 0, 0, 0.2101], ["Cu", "2g", 0, 0, 0.4031]], "relaxed_in": "r²SCAN", "starting_structure": "a calculated one from the Alexandria database"}, "values": {"filled_shells": {"W 5d": {"electrons_per_atom": 4.9, "centre_eV": -2.92, "lower_mark_eV": -5.6, "upper_mark_eV": -0.5}, "Pd 4d": {"electrons_per_atom": 9.4, "centre_eV": -2.96, "lower_mark_eV": -5.0, "upper_mark_eV": -0.7}, "Cu 3d": {"electrons_per_atom": 9.8, "centre_eV": -2.14, "lower_mark_eV": -3.9, "upper_mark_eV": -0.9}}, "states_at_the_fermi_level_per_eV_per_atom": 0.5, "mean_states_per_eV_per_atom_in_ranges_from_the_fermi_level": {"−1.5 to 0 eV": 1.61, "−0.3 to 0 eV": 0.7, "0 to 0.3 eV": 0.41, "0 to 1.5 eV": 0.35}, "shares_at_the_fermi_level_percent": {"Pd 4d": 41, "W 5d": 20, "Cu 3d": 17, "the rest": 22}, "states_at_the_fermi_level_per_eV_per_atom_of_its_element": {"W 5d": 0.99, "Pd 4d": 0.41, "Cu 3d": 0.21}}, "ground_state": {"method": "r²SCAN", "program": "our DFT code", "energy_above_hull_meV_per_atom": 32, "magnetic_order": "none"}, "notes_on_the_results": {"notes": ["Within 1.5 eV of the Fermi level the density of states, per eV and atom and averaged over about 0.1 eV, is highest (2.42) at −1.20 eV. Within 1.5 eV of the Fermi level it is lowest (0.30) at +1.25 eV."]}, "run_times": {"this_property": ["Our DFT code, r²SCAN single point with density of states (10 atoms, 507 k-points, 2,116-point k-mesh for the density of states): 23 s on 16 vCPUs (AMD EPYC)."]}}